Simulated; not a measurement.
{"formula": "SrO2", "space_group": "C2/c", "property": "surface energy and band edges", "of": {"face": "(1 0 -1)", "termination": "O, with Sr at 0.61 Å beneath it as cut"}, "method": {"name": "r²SCAN on a slab, with HSE06 for the band edges that are marked so", "program": "dft", "known_error": "In our tests on ten faces, ionisation energies were on average 0.4 eV off in HSE06 and 0.8 in r²SCAN, and up to 1.1 and 1.7 too low (MgO), and seven faces' affinities 0.3 and 0.4 eV off on average, and up to 0.9 and 1.2; the surface energy is untested."}, "notes": ["The band edges are the crystal's own, and leave out the face's states in the gap.", "The cut breaks 14.1 Sr–O (2.55 Å) bonds per nm², for the two new faces together.", "The slab is bare and stoichiometric. A learned potential (PET-OMat) chose its cut and starting positions, from which r²SCAN relaxed it, with its middle held. A reconstruction may have been missed.", "The remaining notes are on the crystal's structure and ground state.", "The gap in r²SCAN is typically 20 to 30% too narrow, by our tests."], "structure": {"cell": {"a": 7.241, "b": 3.811, "c": 7.443, "beta": 118.89}, "sites": [["Sr", "4e", 0, 0.1621, 0.25], ["O", "8f", 0.2347, 0.1639, 0.082]], "relaxed_in": "r²SCAN", "starting_structure": "a calculated one from the Open Quantum Materials Database", "slab": {"atoms": 42, "thickness_A": 22.1, "surface_cell": {"a": 3.81, "b": 7.47, "gamma": 90.0}}}, "values": {"surface_energy_J_per_m2": 0.49, "ionisation_energy_eV": 4.81, "electron_affinity_eV": 1.22, "ionisation_energy_hse06_eV": 5.66, "electron_affinity_hse06_eV": 0.56, "gap_at_face_eV": 3.45, "filled_surface_states_above_valence_top_eV": 0.14, "tensile_surface_stress_averaged_over_directions_N_per_m": 1.2, "outer_atoms_move_out_from_slab_middle_A": {"O": 0.0}}, "ground_state": {"method": "r²SCAN", "program": "dft", "energy_above_hull_meV_per_atom": 6, "magnetic_order": "none"}, "notes_on_the_results": {"notes": ["The remaining notes are on the crystal's structure and ground state.", "The crystal lies 6 meV per atom above another structure of this formula, one from OQMD in space group C2/c too but with its atoms arranged differently."]}, "run_times": {"this_property": ["The learned potential PET-OMat, first guess at the structure, which DFT may not use (6 atoms): 11 s on 4 vCPUs (AMD EPYC).", "The learned potential PET-OMat, screening and relaxations of candidate slabs, 3 runs (at most 128 atoms): from 56 s (1 face) to 4.8 min (15 faces) on 16 vCPUs (AMD EPYC), summing to 7.0 min.", "r²SCAN relaxation in a fixed cell, 7 runs (cell with vacuum): from 11 s (30 atoms, 15 k-points, 3 steps) to 59 s (42 atoms, 54 k-points, 4 steps) on 16 vCPUs (AMD EPYC), summing to 2.8 min.", "r²SCAN single point, 5 runs: from 7 s (6 atoms, 144 k-points) to 32 s (30 atoms, 18 k-points, cell with vacuum) on 4 vCPUs (AMD EPYC), summing to 91 s.", "r²SCAN single point, 7 runs: from 11 s (30 atoms, 15 k-points, cell with vacuum) to 1.8 min (42 atoms, 112 k-points, cell with vacuum) on 16 vCPUs (AMD EPYC), summing to 4.0 min.", "r²SCAN single point with band energies, 2 runs (42 atoms, cell with vacuum): 36 s (18 k-points, bands at 26 k-points) and 49 s (15 k-points, bands at 35 k-points) on 16 vCPUs (AMD EPYC).", "r²SCAN single point with band energies, 2 runs (6 atoms, bands at 1 k-point): 5 s (64 k-points) and 6 s (81 k-points) on 4 vCPUs (AMD EPYC).", "HSE06 single point with band energies (6 atoms, 64 k-points, bands at 5 k-points): 9 s on 16 vCPUs (AMD EPYC).", "HSE06 single point, 3 runs (30 atoms, cell with vacuum): from 37 s (8 k-points) to 63 s (15 k-points) on 16 vCPUs (AMD EPYC), summing to 2.3 min.", "Together these used 4.8 vCPU-hours.", "These runs were for 3 cuts of its faces together."]}}